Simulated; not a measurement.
{"formula": "Hf2Cr3Ir", "space_group": "P6_3/mmc", "property": "magnetocrystalline anisotropy and orbital moments", "method": {"name": "r²SCAN with spin–orbit coupling, in the projected form, by second variation, summed by tetrahedra, without the spins' canting", "program": "dft", "known_error": "On 20 ferromagnetic metals in our tests, given their measured structures and orders, it had the measured easy direction for 16 and the anisotropy constant within a factor of two for 10, but another order can reverse its sign. r²SCAN has no unique form for spins that can tilt. On 60 random magnets with small cells, in the DFT code but with smearing, older PAW data and coarser k-meshes, the spin–orbit part in its multicollinear form, which we trust less, differed from the projected form's by a median of 21%, and had the other sign for 6."}, "notes": ["With so heavy an element, second variation can be a third off a self-consistent result.", "The anisotropy is for 0 K, and includes the dipolar energy. We haven't tested the orbital moments against measurements.", "The remaining notes are on the crystal's structure and ground state.", "r²SCAN puts the magnetic metals Cr, Fe and Co too low in energy beside many of their compounds, so one that has been made can seem unstable, most of all where that element is among its competing phases.", "A non-collinear magnetic order, of which none was calculated, may be lower.", "r²SCAN can give a metal moments that are too large, or that the real one lacks, and can choose the wrong order."], "caution": "The crystal's structure or ground state is in some doubt; see the notes after the results.", "values": {"anisotropy_constant_MJ_per_m3": 1.14, "anisotropy_energy_meV_per_magnetic_atom": 0.23, "easy_axis": "c", "hard_axis": "b", "direction_is_clear_of_the_k_point_error": true, "spin_magnetisation_T": 0.19, "orbital_moments_μB": {"spins along c": {"Hf": -0.026, "Cr": -0.036, "Ir": 0.011}, "spins along [210]": {"Hf": 0.002, "Cr": -0.04, "Ir": -0.015}}}, "structure": {"cell": {"a": 5.05, "c": 8.583}, "sites": [["Hf", "4f", "1/3", "2/3", 0.0656], ["Cr", "6h", 0.8279, 0.6558, 0.25], ["Ir", "2a", 0, 0, 0]], "relaxed_in": "r²SCAN", "starting_structure": "a calculated one, made by putting other elements into a structure from the Materials Project or the Crystallography Open Database and relaxing it with the learned potential PET-OMat"}, "ground_state": {"method": "r²SCAN", "program": "dft", "energy_above_hull_meV_per_atom": 106, "magnetic_order": "ferrimagnetic"}, "notes_on_the_results": {"notes": ["In the calculated order, spins are opposed in 2/3 of the Cr–Cr pairs at 2.44 Å and in 2/3 at 2.61 Å. The real crystal's pattern can be another.", "Spin–orbit coupling is added to the collinear state by second variation. In r²SCAN the spin moments within atomic spheres are Hf −0.15; Cr 2.07 and −2.26; Ir 0.04 μB.", "The easiest direction is c. Spins along [210] cost 0.225 meV per magnetic atom more, and along b, the hardest, 1.242. The barrier between the first two is K = 1.14 MJ/m³, to within about 0.08 from the k-points and how they are summed. The order has less symmetry than the crystal, and these directions are for one of its domains.", "In meV per magnetic atom, the energy along [210] less that along c is made of +0.175 from spin–orbit coupling in second variation with smearing, +0.003 from removing the smearing and +0.047 from the dipolar fields between the atoms (without a sample's shape). Half the change in each element's spin–orbit energy is Hf +0.069, Cr +0.062, Ir +0.049. That splits what two elements cause together equally between them, and would add up to the first part if second order were exact.", "Orbital moments are means over a site's atoms, projected on orthogonalised (Löwdin) atomic orbitals, in second variation, and positive where parallel to the atom's spin.", "The anisotropy field 2|K|/M would be 15.0 T and the hardness 6.26, but no field, magnetic hardness or energy product is given as a value where μ₀M is under 0.2 T.", "The dipolar part is summed over the spin density of the run without spin–orbit coupling. It leaves out each atom's field on itself, taking an atom to be all the points that lie nearest to it. With touching spheres as the atoms, it would be +0.051 meV per magnetic atom, in place of +0.047.", "In its projected form, r²SCAN sees the spin density only along the direction that is being tested, so a tilt of the spins away from that direction has no exchange field. Symmetry lets the spins cant when they lie along some of these directions. The projected form leaves out the energy of that canting, which can exceed the whole anisotropy, and reverse its sign.", "The finest k-mesh has 4,860 points. The directions' energies are summed on it by tetrahedra, which have no smearing but converge more slowly with the k-mesh. The density, the spin and orbital moments and the elements' shares have a Gaussian smearing of 0.1 eV. The PAW data and the cutoff, of 627 eV, are the defaults of the DFT code.", "The remaining notes are on the crystal's structure and ground state.", "In its magnetic order, a distortion strains the crystal by up to 2.6% and shifts atoms by up to 0.03 Å, which is averaged out in the structure that is given."]}, "run_times": {"this_property": ["r²SCAN single point (12 atoms, 180 k-points, spin-polarised): 66 s on 8 vCPUs (Intel Xeon).", "NumPy and SciPy, dipolar sum over the spin density: 11 s on 8 vCPUs (Intel Xeon).", "r²SCAN single point with force-theorem magnetic anisotropy, continued from the converged state, 2 runs (12 atoms, 180 k-points, spin-polarised): 13 min (1,440-point k-mesh for the non-self-consistent bands) and 23 min (4,860-point k-mesh for the non-self-consistent bands) on 8 vCPUs (Intel Xeon).", "Together these used 4.9 vCPU-hours."]}}